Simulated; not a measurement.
{"material": "ZrC on H-terminated diamond(110)", "family": "contacts to diamond", "design": {"semiconductor": "diamond", "face": "(110)", "contact": "ZrC", "termination": "H"}, "name": "ZrC on H-terminated diamond(110)", "semiconductor": "diamond", "semiconductor_face": "(110)", "contact": "ZrC", "contact_structure": "rock salt", "contact_space_group": "Fm-3m", "spin": "none, so any magnetic order is left out", "terminating_element": "H", "segregated_element": null, "method": "Periodic cells of alternating semiconductor and contact, each with two interfaces and its own orientation of the contact, which takes the strain. The learned potential PET-MAD chose each cell's endings and arrangement. Our DFT code then relaxed all but the semiconductor's middle in r²SCAN (PAW, 480 eV). A barrier joins r²SCAN's Fermi level to the bulk's HSE06 band edges through the electrostatic potential in that middle, with spin–orbit coupling in the valence edge. It and the interface energy are means of the cell's two interfaces. The interface energy is against the bulk semiconductor and the strained contact, whose strain energy is the learned potential's, at the chemical potentials given, which are in the middle of any range that is left free, and against the pure element for any added atoms. That with no reservoir has each cell at the potentials that favour it least, of those that the two crystals allow. A relaxation has settled once its forces are under 0.12 eV/Å and the next step promises under 0.03 eV, or once they are under 0.35 eV/Å and two steps have gained under 0.03 eV.", "check_against_measurements": {"summary": "This method failed its comparison with measurements on such contacts. Against published hole barriers of 38 contacts on bare or terminated diamond, it was 0.62 eV off (root mean square), and 0.31 eV too high on average. The difference between two contacts or terminations was 0.66 eV off, which ties with the 0.67 eV of predicting none. Compounds and interface energies are unchecked. That comparison came before terminated faces were made to keep their order, and a rerun of most of those cases was no better. The calculated gap is 5.30 eV, against a measured 5.47 (as quoted by Baumann and Nemanich, Journal of Applied Physics 83, 2072, 1998). So these values are this method's, and aren't known to be a real contact's.", "properties": {}}, "notes": ["every interface is clean and at 0 K; the search lets the outer 3 to 4 Å of each crystal mix, which for a reactive metal can take up most or all of the contact, as that may be only 11 Å thick", "the search is short and can miss the lowest arrangement, and the barriers have no image lowering or band bending", "the k-mesh is shifted to leave out the zone's centre, so states at a band's very edge aren't sampled; a negative barrier means that the Fermi level lies in the band, and its size is rough", "VASP supplied the band edges' small steps from the k-mesh to the true extrema, and the spin–orbit shift", "each face has one terminating atom for each of its outer atoms, and the search favoured arrangements that keep that layer on it under the contact"], "caution": "Some of these results are doubtful; see the notes after them.", "electron_barrier_eV": 4.88, "hole_barrier_eV": 0.42, "hse06_band_gap_eV": 5.3, "interface_energy_J_per_m2": 0.82, "interface_energy_with_no_reservoir_J_per_m2": 0.82, "values_are": "means over the cells", "cells_without_a_result": 0, "barrier_standard_error_eV": 0.1, "barrier_standard_error_is": "from the 0.14 eV by which such a contact's cells usually scatter", "chemical_potentials_against_the_elements_eV": {"C": 0.0, "Zr": -2.13}, "cells": [{"contact_face": "(100)", "contact_strains_percent": [1.4, -4.4], "area_angstrom2": 53.8, "formula": "C198H24Zr30", "electron_barrier_eV": 4.87, "hole_barrier_eV": 0.42, "interface_energy_J_per_m2": 0.73, "rough_electron_barriers_at_the_semiconductors_upper_and_lower_faces_from_the_field_in_its_middle_eV": [4.94, 4.8], "k_mesh": [4, 4, 1], "largest_force_eV_per_angstrom": 0.28, "relaxation_settled": true, "thickest_mixed_layer_angstrom": 0.0, "contact_atoms": 60, "contact_atoms_over_3.6_angstrom_from_the_semiconductors": 60, "structure_from_the_learned_potential": {"lattice_angstrom": [[0.0, 7.121, 0.0], [-7.553, 0.0, 0.0], [2.715, 0.0, 36.284]], "species": ["C", "C", "C", "C", "C", "Zr", "Zr", "Zr", "Zr", "Zr", "Zr", "Zr", "Zr", "Zr", "Zr", "C", "C", "C", "C", "C", "H", "H", "H", "H", "H", "H", "H", "H", "H", "H", "H", "H", "C", "C", "C", "C", "C", "C", "C", "C", "C", "C", "C", "C", "C", "C", "C", "C", "C", "C", "C", "C", "C", "C", "C", "C", "C", "C", "C", "C", "C", "C", "C", "C", "C", "C", "C", "C", "C", "C", "C", "C", "C", "C", "C", "C", "C", "C", "C", "C", "C", "C", "C", "C", "C", "C", "C", "C", "C", "C", "C", "C", "C", "C", "C", "C", "C", "C", "C", "C", "C", "C", "C", "C", "C", "C", "C", "C", "C", "C", "C", "C", "C", "C", "C", "C", "C", "C", "C", "C", "C", "C", "C", "C", "C", "C", "C", "C", "C", "C", "C", "C", "C", "C", "C", "C", "C", "C", "C", "C", "C", "C", "C", "C", "C", "C", "C", "C", "C", "C", "C", "C", "C", "C", "C", "C", "C", "C", "C", "C", "C", "C", "C", "C", "C", "C", "C", "C", "C", "C", "C", "C", "C", "C", "C", "C", "C", "C", "C", "C", "C", "C", "C", "C", "C", "C", "C", "C", "C", "C", "C", "C", "C", "C", "C", "C", "C", "C", "C", "C", "H", "H", "H", "H", "H", "H", "H", "H", "H", "H", "H", "H", "C", "C", "C", "C", "C", "Zr", "Zr", "Zr", "Zr", "Zr", "Zr", "Zr", "Zr", "Zr", "Zr", "C", "C", "C", "C", "C", "Zr", "Zr", "Zr", "Zr", "Zr", "C", "C", "C", "C", "C", "Zr", "Zr", "Zr", "Zr", "Zr", "C", "C", "C", "C", "C"], "cartesian_positions_angstrom": [[-4.96, 3.38, -15.807], [-3.449, 0.532, -15.806], [-1.938, 4.805, -15.806], [-6.471, 6.228, -15.806], [-0.428, 1.956, -15.806], [-2.696, 2.67, -15.85], [-4.206, 5.518, -15.85], [-5.717, 1.245, -15.85], [-7.228, 4.094, -15.849], [-1.185, 6.943, -15.849], [-4.96, 3.379, -13.544], [-1.939, 4.806, -13.543], [-3.45, 0.532, -13.543], [-6.47, 6.228, -13.543], [-0.429, 1.957, -13.542], [-2.693, 2.67, -13.482], [-4.204, 5.517, -13.484], [-5.712, 1.244, -13.48], [-1.182, 6.944, -13.479], [-7.225, 4.094, -13.478], [-2.518, 3.242, -10.326], [-2.52, 6.804, -10.329], [-1.256, 4.768, -10.331], [-6.294, 1.212, -10.33], [-7.537, 3.252, -10.319], [-5.036, 6.809, -10.325], [-3.782, 4.771, -10.334], [-1.257, 1.205, -10.323], [-3.786, 1.205, -10.321], [-5.038, 3.241, -10.322], [-6.3, 4.768, -10.328], [-7.558, 6.813, -10.322], [-2.515, 2.653, -9.406], [-1.254, 1.798, -9.403], [-3.78, 5.353, -9.409], [-2.523, 6.213, -9.409], [-1.261, 5.361, -9.41], [-6.295, 1.796, -9.407], [-7.55, 2.652, -9.405], [-3.777, 1.799, -9.402], [-5.036, 6.214, -9.408], [-7.552, 6.211, -9.41], [-5.038, 2.649, -9.399], [-6.293, 5.361, -9.41], [-2.514, 3.565, -8.177], [-1.259, 0.883, -8.178], [-1.254, 4.449, -8.181], [-5.038, 0.002, -8.177], [-5.036, 3.566, -8.173], [-7.549, 3.564, -8.176], [-3.781, 0.885, -8.173], [-3.776, 4.445, -8.175], [-2.521, 7.125, -8.178], [-6.293, 4.451, -8.18], [-6.298, 0.883, -8.178], [-7.556, -0.001, -8.178], [-5.034, 6.229, -6.919], [-2.517, 2.667, -6.921], [-3.775, 5.339, -6.918], [-1.257, 1.78, -6.925], [-3.778, 1.781, -6.918], [-7.552, 2.667, -6.921], [-5.037, 2.667, -6.92], [-6.294, 1.778, -6.92], [-6.293, 5.341, -6.921], [-2.514, 6.229, -6.919], [-1.255, 5.338, -6.918], [-7.551, 6.229, -6.918], [-1.259, 0.891, -5.667], [-2.517, -0.002, -5.662], [-2.516, 3.559, -5.665], [0.002, -0.001, -5.661], [-5.036, 3.562, -5.668], [-7.552, 3.559, -5.666], [-1.257, 4.45, -5.661], [-3.775, 4.451, -5.659], [-5.032, -0.004, -5.66], [-6.296, 4.454, -5.663], [-3.775, 0.889, -5.665], [-6.291, 0.888, -5.664], [-5.035, 2.673, -4.408], [-1.256, 5.337, -4.405], [0.001, 6.229, -4.404], [-5.034, 6.228, -4.402], [-1.258, 1.778, -4.404], [-3.774, 5.34, -4.402], [-2.514, 6.228, -4.405], [-7.556, 2.673, -4.407], [-3.779, 1.778, -4.408], [-2.52, 2.67, -4.405], [-6.296, 1.782, -4.407], [-6.294, 5.339, -4.403], [0.0, 0.0, -3.147], [-1.259, 4.451, -3.147], [0.0, 3.561, -3.147], [-1.259, 0.89, -3.147], [-5.036, 0.0, -3.147], [-6.294, 4.451, -3.147], [-5.036, 3.561, -3.147], [-6.294, 0.89, -3.147], [-2.518, 0.0, -3.147], [-3.777, 4.451, -3.147], [-2.518, 3.561, -3.147], [-3.777, 0.89, -3.147], [-6.294, 1.78, -1.888], [0.0, 6.231, -1.888], [-6.294, 5.341, -1.888], [0.0, 2.67, -1.888], [-3.777, 1.78, -1.888], [-5.036, 6.231, -1.888], [-3.777, 5.341, -1.888], [-5.036, 2.67, -1.888], [-1.259, 1.78, -1.888], [-2.518, 6.231, -1.888], [-1.259, 5.341, -1.888], [-2.518, 2.67, -1.888], [-5.036, 3.561, -0.629], [-6.294, 0.89, -0.629], [-5.036, 0.0, -0.629], [-6.294, 4.451, -0.629], [-2.518, 3.561, -0.629], [-3.777, 0.89, -0.629], [-2.518, 0.0, -0.629], [-3.777, 4.451, -0.629], [0.0, 3.561, -0.629], [-1.259, 0.89, -0.629], [0.0, 0.0, -0.629], [-1.259, 4.451, -0.629], [-3.777, 5.341, 0.629], [-5.036, 2.67, 0.629], [-3.777, 1.78, 0.629], [-5.036, 6.231, 0.629], [-1.259, 5.341, 0.629], [-2.518, 2.67, 0.629], [-1.259, 1.78, 0.629], [-2.518, 6.231, 0.629], [-6.294, 5.341, 0.629], [-7.553, 2.67, 0.629], [-6.294, 1.78, 0.629], [-7.553, 6.231, 0.629], [-2.518, 0.0, 1.888], [-3.777, 4.451, 1.888], [-2.518, 3.561, 1.888], [-3.777, 0.89, 1.888], [0.0, 0.0, 1.888], [-1.259, 4.451, 1.888], [0.0, 3.561, 1.888], [-1.259, 0.89, 1.888], [-5.036, 0.0, 1.888], [-6.294, 4.451, 1.888], [-5.036, 3.561, 1.888], [-6.294, 0.89, 1.888], [-1.259, 1.78, 3.147], [-2.518, 6.231, 3.147], [-1.259, 5.341, 3.147], [-2.518, 2.67, 3.147], [-6.294, 1.78, 3.147], [-7.553, 6.231, 3.147], [-6.294, 5.341, 3.147], [-7.553, 2.67, 3.147], [-3.777, 1.78, 3.147], [-5.036, 6.231, 3.147], [-3.777, 5.341, 3.147], [-5.036, 2.67, 3.147], [-3.776, 0.892, 4.406], [-0.004, 3.561, 4.403], [-5.041, 3.558, 4.402], [-2.518, 3.556, 4.404], [-1.257, 0.891, 4.408], [-1.262, 4.455, 4.404], [-3.779, 4.449, 4.404], [-0.001, -0.003, 4.405], [-6.298, 4.452, 4.401], [-2.517, -0.001, 4.407], [-5.036, 0.002, 4.404], [-6.298, 0.89, 4.405], [-3.783, 5.343, 5.661], [-3.78, 1.785, 5.666], [-6.3, 5.345, 5.656], [-5.041, 2.669, 5.66], [-7.555, 2.666, 5.659], [-1.263, 5.348, 5.66], [-2.518, 2.668, 5.664], [-2.524, 6.226, 5.666], [-0.005, 6.227, 5.661], [-5.041, 6.228, 5.662], [-1.259, 1.782, 5.669], [-6.299, 1.782, 5.665], [-5.045, 0.02, 6.889], [-3.784, 0.867, 6.89], [-3.78, 4.432, 6.891], [-2.525, 0.017, 6.893], [-0.004, 0.018, 6.887], [-6.301, 0.872, 6.894], [-7.556, 3.585, 6.883], [-1.262, 4.434, 6.886], [-5.041, 3.58, 6.893], [-1.265, 0.865, 6.89], [-2.518, 3.582, 6.893], [-6.298, 4.436, 6.888], [-3.787, 1.462, 7.809], [-5.031, 6.547, 7.808], [-5.046, 2.988, 7.813], [-3.772, 5.027, 7.809], [-0.004, 2.98, 7.796], [-2.533, 6.539, 7.808], [-6.295, 1.47, 7.809], [-0.009, 6.55, 7.808], [-1.256, 1.462, 7.805], [-1.261, 5.024, 7.808], [-2.513, 3.005, 7.82], [-6.302, 5.016, 7.814], [-5.267, 1.961, 10.972], [-3.758, 6.233, 10.973], [-2.246, 3.384, 10.977], [-6.779, 4.81, 10.977], [-0.735, 0.537, 10.98], [-4.517, 4.099, 11.045], [-3.006, 1.25, 11.046], [-6.028, 6.948, 11.046], [-7.539, 2.676, 11.046], [-1.494, 5.522, 11.046], [-3.761, 6.235, 13.356], [-5.271, 1.963, 13.356], [-0.74, 0.538, 13.357], [-6.782, 4.811, 13.357], [-2.25, 3.387, 13.357], [-4.515, 4.097, 13.312], [-6.025, 6.946, 13.312], [-3.005, 1.249, 13.312], [-1.494, 5.522, 13.313], [-7.535, 2.674, 13.313], [-1.493, 5.523, 15.713], [-7.535, 2.674, 15.713], [-6.024, 6.947, 15.712], [-4.514, 4.099, 15.712], [-3.004, 1.25, 15.712], [-5.267, 1.96, 15.708], [-3.757, 6.233, 15.708], [-2.246, 3.384, 15.709], [-0.735, 0.536, 15.709], [-6.778, 4.809, 15.709], [-2.247, 3.385, 18.076], [-0.736, 0.536, 18.076], [-6.778, 4.809, 18.077], [-5.268, 1.961, 18.076], [-3.758, 6.233, 18.076], [-6.022, 6.943, 18.08], [-4.511, 4.095, 18.08], [-3.001, 1.246, 18.079], [-1.49, 5.519, 18.079], [-7.532, 2.67, 18.079]]}, "structure_relaxed_in_r2scan": {"lattice_angstrom": [[0.0, 7.121, 0.0], [-7.553, 0.0, 0.0], [2.713, 0.005, 36.174]], "species": ["C", "C", "C", "C", "C", "Zr", "Zr", "Zr", "Zr", "Zr", "Zr", "Zr", "Zr", "Zr", "Zr", "C", "C", "C", "C", "C", "H", "H", "H", "H", "H", "H", "H", "H", "H", "H", "H", "H", "C", "C", "C", "C", "C", "C", "C", "C", "C", "C", "C", "C", "C", "C", "C", "C", "C", "C", "C", "C", "C", "C", "C", "C", "C", "C", "C", "C", "C", "C", "C", "C", "C", "C", "C", "C", "C", "C", "C", "C", "C", "C", "C", "C", "C", "C", "C", "C", "C", "C", "C", "C", "C", "C", "C", "C", "C", "C", "C", "C", "C", "C", "C", "C", "C", "C", "C", "C", "C", "C", "C", "C", "C", "C", "C", "C", "C", "C", "C", "C", "C", "C", "C", "C", "C", "C", "C", "C", "C", "C", "C", "C", "C", "C", "C", "C", "C", "C", "C", "C", "C", "C", "C", "C", "C", "C", "C", "C", "C", "C", "C", "C", "C", "C", "C", "C", "C", "C", "C", "C", "C", "C", "C", "C", "C", "C", "C", "C", "C", "C", "C", "C", "C", "C", "C", "C", "C", "C", "C", "C", "C", "C", "C", "C", "C", "C", "C", "C", "C", "C", "C", "C", "C", "C", "C", "C", "C", "C", "C", "C", "C", "C", "C", "C", "C", "C", "C", "C", "H", "H", "H", "H", "H", "H", "H", "H", "H", "H", "H", "H", "C", "C", "C", "C", "C", "Zr", "Zr", "Zr", "Zr", "Zr", "Zr", "Zr", "Zr", "Zr", "Zr", "C", "C", "C", "C", "C", "Zr", "Zr", "Zr", "Zr", "Zr", "C", "C", "C", "C", "C", "Zr", "Zr", "Zr", "Zr", "Zr", "C", "C", "C", "C", "C"], "cartesian_positions_angstrom": [[-4.958, 3.381, -15.763], [-3.447, 0.532, -15.763], [-1.936, 4.805, -15.763], [-6.469, 6.229, -15.763], [-0.426, 1.956, -15.763], [-2.692, 2.669, -15.793], [-4.203, 5.517, -15.793], [-5.713, 1.244, -15.793], [-7.224, 4.093, -15.793], [-1.181, 6.942, -15.793], [-4.958, 3.38, -13.49], [-1.937, 4.806, -13.49], [-3.448, 0.532, -13.49], [-6.468, 6.229, -13.489], [-0.426, 1.957, -13.489], [-2.692, 2.669, -13.446], [-4.202, 5.517, -13.447], [-5.713, 1.244, -13.445], [-1.181, 6.942, -13.446], [-7.224, 4.093, -13.445], [-2.52, 3.234, -10.345], [-2.51, 6.807, -10.34], [-1.252, 4.765, -10.343], [-6.288, 1.204, -10.345], [-7.546, 3.24, -10.339], [-5.034, 6.81, -10.343], [-3.778, 4.777, -10.339], [-1.261, 1.195, -10.347], [-3.778, 1.203, -10.345], [-5.035, 3.244, -10.341], [-6.302, 4.771, -10.342], [-7.56, 6.813, -10.346], [-2.518, 2.649, -9.424], [-1.26, 1.794, -9.431], [-3.778, 5.365, -9.419], [-2.516, 6.214, -9.422], [-1.257, 5.361, -9.424], [-6.291, 1.795, -9.428], [-7.552, 2.645, -9.421], [-3.776, 1.796, -9.426], [-5.037, 6.216, -9.424], [-7.554, 6.217, -9.429], [-5.034, 2.649, -9.422], [-6.296, 5.364, -9.423], [-2.518, 3.561, -8.193], [-1.257, 0.888, -8.195], [-1.258, 4.447, -8.193], [-5.038, 0.007, -8.193], [-5.036, 3.566, -8.194], [-7.551, 3.564, -8.194], [-3.777, 0.888, -8.192], [-3.775, 4.449, -8.191], [-2.518, 7.126, -8.191], [-6.294, 4.451, -8.193], [-6.297, 0.891, -8.192], [-7.553, 0.002, -8.194], [-5.036, 6.235, -6.929], [-2.517, 2.669, -6.929], [-3.778, 5.342, -6.928], [-1.259, 1.776, -6.928], [-3.777, 1.78, -6.926], [-7.554, 2.668, -6.933], [-5.036, 2.672, -6.93], [-6.293, 1.78, -6.927], [-6.293, 5.341, -6.927], [-2.517, 6.232, -6.929], [-1.259, 5.339, -6.929], [-7.553, 6.231, -6.929], [-1.259, 0.888, -5.667], [-2.517, -0.002, -5.668], [-2.518, 3.558, -5.668], [-0.0, -0.002, -5.668], [-5.035, 3.561, -5.67], [-7.553, 3.558, -5.672], [-1.259, 4.448, -5.67], [-3.776, 4.45, -5.67], [-5.035, 0.0, -5.667], [-6.295, 4.449, -5.669], [-3.775, 0.89, -5.668], [-6.295, 0.89, -5.668], [-5.036, 2.671, -4.409], [-1.259, 5.338, -4.409], [-0.001, 6.229, -4.408], [-5.035, 6.231, -4.408], [-1.258, 1.78, -4.41], [-3.776, 5.34, -4.41], [-2.517, 6.23, -4.407], [-7.554, 2.672, -4.409], [-3.777, 1.78, -4.408], [-2.517, 2.669, -4.408], [-6.296, 1.781, -4.408], [-6.294, 5.341, -4.409], [0.0, 0.0, -3.147], [-1.259, 4.451, -3.147], [0.0, 3.561, -3.147], [-1.259, 0.89, -3.147], [-5.036, 0.0, -3.147], [-6.294, 4.451, -3.147], [-5.036, 3.561, -3.147], [-6.294, 0.89, -3.147], [-2.518, 0.0, -3.147], [-3.777, 4.451, -3.147], [-2.518, 3.561, -3.147], [-3.777, 0.89, -3.147], [-6.294, 1.78, -1.888], [0.0, 6.231, -1.888], [-6.294, 5.341, -1.888], [0.0, 2.67, -1.888], [-3.777, 1.78, -1.888], [-5.036, 6.231, -1.888], [-3.777, 5.341, -1.888], [-5.036, 2.67, -1.888], [-1.259, 1.78, -1.888], [-2.518, 6.231, -1.888], [-1.259, 5.341, -1.888], [-2.518, 2.67, -1.888], [-5.036, 3.561, -0.629], [-6.294, 0.89, -0.629], [-5.036, 0.0, -0.629], [-6.294, 4.451, -0.629], [-2.518, 3.561, -0.629], [-3.777, 0.89, -0.629], [-2.518, 0.0, -0.629], [-3.777, 4.451, -0.629], [0.0, 3.561, -0.629], [-1.259, 0.89, -0.629], [0.0, 0.0, -0.629], [-1.259, 4.451, -0.629], [-3.777, 5.341, 0.629], [-5.036, 2.67, 0.629], [-3.777, 1.78, 0.629], [-5.036, 6.231, 0.629], [-1.259, 5.341, 0.629], [-2.518, 2.67, 0.629], [-1.259, 1.78, 0.629], [-2.518, 6.231, 0.629], [-6.294, 5.341, 0.629], [-7.553, 2.67, 0.629], [-6.294, 1.78, 0.629], [-7.553, 6.231, 0.629], [-2.518, 0.0, 1.888], [-3.777, 4.451, 1.888], [-2.518, 3.561, 1.888], [-3.777, 0.89, 1.888], [0.0, 0.0, 1.888], [-1.259, 4.451, 1.888], [0.0, 3.561, 1.888], [-1.259, 0.89, 1.888], [-5.036, 0.0, 1.888], [-6.294, 4.451, 1.888], [-5.036, 3.561, 1.888], [-6.294, 0.89, 1.888], [-1.259, 1.78, 3.147], [-2.518, 6.231, 3.147], [-1.259, 5.341, 3.147], [-2.518, 2.67, 3.147], [-6.294, 1.78, 3.147], [-7.553, 6.231, 3.147], [-6.294, 5.341, 3.147], [-7.553, 2.67, 3.147], [-3.777, 1.78, 3.147], [-5.036, 6.231, 3.147], [-3.777, 5.341, 3.147], [-5.036, 2.67, 3.147], [-3.776, 0.891, 4.407], [-0.0, 3.56, 4.409], [-5.037, 3.56, 4.408], [-2.516, 3.56, 4.408], [-1.259, 0.889, 4.406], [-1.258, 4.452, 4.41], [-3.776, 4.45, 4.408], [0.0, 0.002, 4.405], [-6.295, 4.453, 4.409], [-2.519, 0.001, 4.406], [-5.034, 0.002, 4.405], [-6.294, 0.889, 4.406], [-3.777, 5.347, 5.67], [-3.779, 1.783, 5.671], [-6.294, 5.346, 5.672], [-5.038, 2.666, 5.672], [-7.553, 2.666, 5.672], [-1.259, 5.347, 5.673], [-2.519, 2.665, 5.671], [-2.518, 6.231, 5.67], [-0.0, 6.229, 5.666], [-5.035, 6.231, 5.669], [-1.258, 1.784, 5.668], [-6.296, 1.782, 5.668], [-5.037, 0.019, 6.903], [-3.778, 0.871, 6.902], [-3.776, 4.432, 6.9], [-2.519, 0.017, 6.904], [-0.001, 0.02, 6.898], [-6.296, 0.873, 6.9], [-7.553, 3.582, 6.9], [-1.26, 4.431, 6.9], [-5.037, 3.578, 6.902], [-1.261, 0.87, 6.898], [-2.518, 3.578, 6.9], [-6.295, 4.434, 6.902], [-3.783, 1.464, 7.821], [-5.029, 6.545, 7.82], [-5.04, 2.98, 7.818], [-3.771, 5.034, 7.813], [-0.001, 2.984, 7.818], [-2.525, 6.546, 7.823], [-6.291, 1.466, 7.818], [-0.003, 6.551, 7.818], [-1.26, 1.459, 7.818], [-1.26, 5.026, 7.819], [-2.516, 2.988, 7.818], [-6.298, 5.022, 7.82], [-5.266, 1.962, 10.948], [-3.756, 6.234, 10.948], [-2.245, 3.385, 10.948], [-6.777, 4.81, 10.948], [-0.734, 0.537, 10.95], [-4.512, 4.098, 10.991], [-3.001, 1.249, 10.992], [-6.023, 6.947, 10.992], [-7.533, 2.674, 10.993], [-1.49, 5.522, 10.993], [-3.756, 6.234, 13.296], [-5.266, 1.962, 13.296], [-0.735, 0.537, 13.296], [-6.777, 4.81, 13.296], [-2.245, 3.386, 13.296], [-4.511, 4.098, 13.266], [-6.022, 6.946, 13.266], [-3.001, 1.249, 13.266], [-1.49, 5.522, 13.266], [-7.533, 2.674, 13.266], [-1.49, 5.522, 15.656], [-7.532, 2.674, 15.656], [-6.022, 6.946, 15.656], [-4.511, 4.098, 15.656], [-3.001, 1.249, 15.656], [-5.267, 1.962, 15.647], [-3.756, 6.234, 15.647], [-2.245, 3.386, 15.647], [-0.735, 0.537, 15.647], [-6.777, 4.81, 15.647], [-2.246, 3.386, 18.022], [-0.735, 0.537, 18.022], [-6.777, 4.81, 18.022], [-5.267, 1.962, 18.023], [-3.756, 6.234, 18.023], [-6.022, 6.946, 18.031], [-4.511, 4.098, 18.031], [-3.001, 1.249, 18.031], [-1.49, 5.522, 18.031], [-7.533, 2.674, 18.031]]}}, {"contact_face": "(100)", "contact_strains_percent": [6.9, 0.8], "area_angstrom2": 35.9, "formula": "C130H16Zr18", "electron_barrier_eV": 4.89, "hole_barrier_eV": 0.41, "interface_energy_J_per_m2": 0.92, "rough_electron_barriers_at_the_semiconductors_upper_and_lower_faces_from_the_field_in_its_middle_eV": [4.99, 4.79], "k_mesh": [6, 4, 1], "largest_force_eV_per_angstrom": 0.11, "relaxation_settled": true, "thickest_mixed_layer_angstrom": 0.0, "contact_atoms": 36, "contact_atoms_over_3.6_angstrom_from_the_semiconductors": 36, "structure_from_the_learned_potential": {"lattice_angstrom": [[-5.035, 0.0, 0.0], [-2.518, -7.121, 0.0], [-1.27, -2.923, 36.144]], "species": ["C", "C", "C", "Zr", "Zr", "Zr", "Zr", "Zr", "Zr", "C", "C", "C", "H", "H", "H", "H", "H", "H", "H", "H", "C", "C", "C", "C", "C", "C", "C", "C", "C", "C", "C", "C", "C", "C", "C", "C", "C", "C", "C", "C", "C", "C", "C", "C", "C", "C", "C", "C", "C", "C", "C", "C", "C", "C", "C", "C", "C", "C", "C", "C", "C", "C", "C", "C", "C", "C", "C", "C", "C", "C", "C", "C", "C", "C", "C", "C", "C", "C", "C", "C", "C", "C", "C", "C", "C", "C", "C", "C", "C", "C", "C", "C", "C", "C", "C", "C", "C", "C", "C", "C", "C", "C", "C", "C", "C", "C", "C", "C", "C", "C", "C", "C", "C", "C", "C", "C", "C", "C", "C", "C", "C", "C", "C", "C", "C", "C", "C", "C", "C", "C", "C", "C", "H", "H", "H", "H", "H", "H", "H", "H", "C", "C", "C", "Zr", "Zr", "Zr", "Zr", "Zr", "Zr", "C", "C", "C", "Zr", "Zr", "Zr", "C", "C", "C", "Zr", "Zr", "Zr", "C", "C", "C"], "cartesian_positions_angstrom": [[-4.376, -6.725, -15.796], [-1.859, -4.351, -15.796], [-4.376, -1.977, -15.795], [-6.892, -6.723, -15.836], [-4.375, -4.349, -15.836], [-1.855, -1.976, -15.836], [-4.388, -6.727, -13.592], [-4.377, -1.978, -13.59], [-1.875, -4.352, -13.59], [-6.865, -6.721, -13.533], [-4.343, -4.346, -13.532], [-1.842, -1.974, -13.531], [-2.517, -0.316, -10.323], [-1.256, -2.356, -10.326], [-5.034, -0.318, -10.325], [-3.772, -5.921, -10.319], [-5.028, -3.874, -10.322], [-2.528, -3.873, -10.318], [-6.29, -5.916, -10.325], [-3.767, -2.365, -10.32], [-1.257, -1.764, -9.409], [-2.517, -0.912, -9.406], [-2.516, -4.473, -9.402], [-5.036, -0.911, -9.407], [-6.294, -5.323, -9.407], [-3.775, -5.324, -9.403], [-3.777, -1.764, -9.405], [-5.034, -4.47, -9.408], [-2.518, -3.558, -8.179], [-2.516, -7.117, -8.182], [-2.519, 0.006, -8.181], [-1.26, -2.675, -8.181], [-5.036, -3.558, -8.18], [-6.296, -6.234, -8.181], [-3.774, -6.238, -8.176], [-3.777, -2.677, -8.178], [-3.778, -5.342, -6.921], [-6.295, -5.342, -6.922], [-1.26, -1.78, -6.922], [-3.775, -1.782, -6.922], [-5.035, -4.45, -6.92], [-5.034, -0.886, -6.921], [-2.519, -0.886, -6.921], [-2.521, -4.448, -6.922], [-6.294, -6.229, -5.665], [-5.039, -3.563, -5.665], [-2.519, -7.124, -5.658], [-3.779, -2.668, -5.663], [-1.257, -2.663, -5.661], [-5.035, -7.125, -5.663], [-3.778, -6.231, -5.667], [-2.516, -3.56, -5.664], [-5.04, -0.89, -4.401], [-5.035, -4.451, -4.408], [-2.517, -4.452, -4.406], [-6.293, -5.343, -4.404], [-3.78, -1.778, -4.404], [-2.519, -0.891, -4.404], [-1.261, -1.78, -4.403], [-3.777, -5.342, -4.409], [-5.036, -3.561, -3.147], [-6.294, -6.231, -3.147], [-2.518, -3.561, -3.147], [-3.777, -6.231, -3.147], [-2.518, 0.0, -3.147], [-3.777, -2.67, -3.147], [0.0, 0.0, -3.147], [-1.259, -2.67, -3.147], [-3.777, -1.78, -1.888], [-5.036, -4.451, -1.888], [-1.259, -1.78, -1.888], [-2.518, -4.451, -1.888], [-3.777, -5.341, -1.888], [-2.518, -0.89, -1.888], [-6.294, -5.341, -1.888], [-5.036, -0.89, -1.888], [-2.518, 0.0, -0.629], [-3.777, -2.67, -0.629], [0.0, 0.0, -0.629], [-1.259, -2.67, -0.629], [-2.518, -3.561, -0.629], [-3.777, -6.231, -0.629], [-5.036, -3.561, -0.629], [-6.294, -6.231, -0.629], [-3.777, -5.341, 0.629], [-2.518, -0.89, 0.629], [-6.294, -5.341, 0.629], [-5.036, -0.89, 0.629], [-1.259, -1.78, 0.629], [-2.518, -4.451, 0.629], [-3.777, -1.78, 0.629], [-5.036, -4.451, 0.629], [-2.518, -3.561, 1.888], [-3.777, -6.231, 1.888], [-5.036, -3.561, 1.888], [-6.294, -6.231, 1.888], [0.0, 0.0, 1.888], [-1.259, -2.67, 1.888], [-2.518, 0.0, 1.888], [-3.777, -2.67, 1.888], [-1.259, -1.78, 3.147], [-2.518, -4.451, 3.147], [-3.777, -1.78, 3.147], [-5.036, -4.451, 3.147], [-6.294, -5.341, 3.147], [-5.036, -0.89, 3.147], [-3.777, -5.341, 3.147], [-2.518, -0.89, 3.147], [-5.044, -7.12, 4.406], [-5.041, -3.558, 4.404], [-3.784, -2.669, 4.406], [-3.785, -6.23, 4.408], [-6.303, -6.231, 4.407], [-2.525, -3.557, 4.403], [-2.527, -7.121, 4.405], [-1.265, -2.671, 4.405], [-2.529, -0.891, 5.661], [-3.788, -1.777, 5.661], [-6.304, -5.337, 5.665], [-3.786, -5.336, 5.664], [-1.273, -1.778, 5.66], [-2.528, -4.452, 5.656], [-5.05, -0.896, 5.661], [-5.044, -4.453, 5.659], [-5.051, -7.106, 6.891], [-6.309, -6.25, 6.892], [-1.272, -2.688, 6.885], [-3.792, -6.252, 6.887], [-3.795, -2.686, 6.89], [-2.534, -3.541, 6.885], [-2.532, -7.105, 6.889], [-5.051, -3.546, 6.889], [-2.532, -0.582, 7.807], [-3.787, -2.104, 7.814], [-1.271, -2.084, 7.797], [-6.296, -5.659, 7.812], [-3.783, -5.661, 7.806], [-2.533, -4.13, 7.806], [-5.053, -0.576, 7.807], [-5.049, -4.138, 7.808], [-0.592, -0.149, 11.058], [-3.096, -2.52, 11.058], [-5.618, -4.895, 11.058], [-5.671, -2.521, 11.116], [-3.142, -0.147, 11.117], [-3.149, -4.896, 11.119], [-0.611, -0.147, 13.367], [-5.648, -4.894, 13.367], [-3.13, -2.52, 13.367], [-3.134, -0.148, 13.327], [-5.653, -2.522, 13.327], [-3.134, -4.895, 13.327], [-3.13, -0.146, 15.674], [-3.131, -4.894, 15.675], [-5.649, -2.52, 15.674], [-5.642, -4.896, 15.673], [-3.124, -2.522, 15.673], [-0.607, -0.148, 15.673], [-0.612, -0.148, 17.998], [-5.646, -4.896, 17.998], [-3.13, -2.522, 17.998], [-3.125, -4.898, 18.0], [-5.642, -2.524, 18.0], [-3.124, -0.15, 18.0]]}, "structure_relaxed_in_r2scan": {"lattice_angstrom": [[-5.035, 0.0, 0.0], [-2.518, -7.121, 0.0], [-1.272, -2.92, 35.994]], "species": ["C", "C", "C", "Zr", "Zr", "Zr", "Zr", "Zr", "Zr", "C", "C", "C", "H", "H", "H", "H", "H", "H", "H", "H", "C", "C", "C", "C", "C", "C", "C", "C", "C", "C", "C", "C", "C", "C", "C", "C", "C", "C", "C", "C", "C", "C", "C", "C", "C", "C", "C", "C", "C", "C", "C", "C", "C", "C", "C", "C", "C", "C", "C", "C", "C", "C", "C", "C", "C", "C", "C", "C", "C", "C", "C", "C", "C", "C", "C", "C", "C", "C", "C", "C", "C", "C", "C", "C", "C", "C", "C", "C", "C", "C", "C", "C", "C", "C", "C", "C", "C", "C", "C", "C", "C", "C", "C", "C", "C", "C", "C", "C", "C", "C", "C", "C", "C", "C", "C", "C", "C", "C", "C", "C", "C", "C", "C", "C", "C", "C", "C", "C", "C", "C", "C", "C", "H", "H", "H", "H", "H", "H", "H", "H", "C", "C", "C", "Zr", "Zr", "Zr", "Zr", "Zr", "Zr", "C", "C", "C", "Zr", "Zr", "Zr", "C", "C", "C", "Zr", "Zr", "Zr", "C", "C", "C"], "cartesian_positions_angstrom": [[-4.376, -6.725, -15.712], [-1.859, -4.351, -15.712], [-4.376, -1.978, -15.712], [-6.893, -6.724, -15.745], [-4.375, -4.35, -15.745], [-1.856, -1.977, -15.746], [-4.387, -6.726, -13.508], [-4.377, -1.978, -13.507], [-1.873, -4.352, -13.507], [-6.866, -6.72, -13.45], [-4.344, -4.345, -13.45], [-1.842, -1.973, -13.45], [-2.522, -0.318, -10.338], [-1.263, -2.348, -10.339], [-5.032, -0.314, -10.337], [-3.774, -5.911, -10.338], [-5.032, -3.883, -10.339], [-2.521, -3.872, -10.336], [-6.297, -5.918, -10.337], [-3.773, -2.358, -10.336], [-1.259, -1.762, -9.418], [-2.518, -0.909, -9.418], [-2.518, -4.469, -9.419], [-5.036, -0.907, -9.419], [-6.294, -5.324, -9.42], [-3.777, -5.321, -9.418], [-3.776, -1.761, -9.418], [-5.036, -4.469, -9.418], [-2.517, -3.557, -8.187], [-2.518, -7.118, -8.187], [-2.518, 0.002, -8.187], [-1.259, -2.673, -8.187], [-5.036, -3.558, -8.187], [-6.294, -6.234, -8.188], [-3.777, -6.234, -8.188], [-3.777, -2.674, -8.188], [-3.776, -5.342, -6.925], [-6.294, -5.343, -6.925], [-1.258, -1.782, -6.925], [-3.777, -1.782, -6.925], [-5.036, -4.451, -6.925], [-5.036, -0.89, -6.925], [-2.518, -0.891, -6.925], [-2.518, -4.451, -6.925], [-6.295, -6.231, -5.666], [-5.035, -3.561, -5.667], [-2.517, -7.121, -5.667], [-3.777, -2.671, -5.666], [-1.26, -2.671, -5.666], [-5.035, -7.122, -5.666], [-3.777, -6.231, -5.666], [-2.518, -3.561, -5.666], [-5.036, -0.89, -4.408], [-5.036, -4.45, -4.407], [-2.519, -4.45, -4.407], [-6.294, -5.341, -4.407], [-3.776, -1.781, -4.407], [-2.519, -0.89, -4.407], [-1.259, -1.781, -4.407], [-3.776, -5.341, -4.406], [-5.036, -3.561, -3.147], [-6.294, -6.231, -3.147], [-2.518, -3.561, -3.147], [-3.777, -6.231, -3.147], [-2.518, 0.0, -3.147], [-3.777, -2.67, -3.147], [0.0, 0.0, -3.147], [-1.259, -2.67, -3.147], [-3.777, -1.78, -1.888], [-5.036, -4.451, -1.888], [-1.259, -1.78, -1.888], [-2.518, -4.451, -1.888], [-3.777, -5.341, -1.888], [-2.518, -0.89, -1.888], [-6.294, -5.341, -1.888], [-5.036, -0.89, -1.888], [-2.518, 0.0, -0.629], [-3.777, -2.67, -0.629], [0.0, 0.0, -0.629], [-1.259, -2.67, -0.629], [-2.518, -3.561, -0.629], [-3.777, -6.231, -0.629], [-5.036, -3.561, -0.629], [-6.294, -6.231, -0.629], [-3.777, -5.341, 0.629], [-2.518, -0.89, 0.629], [-6.294, -5.341, 0.629], [-5.036, -0.89, 0.629], [-1.259, -1.78, 0.629], [-2.518, -4.451, 0.629], [-3.777, -1.78, 0.629], [-5.036, -4.451, 0.629], [-2.518, -3.561, 1.888], [-3.777, -6.231, 1.888], [-5.036, -3.561, 1.888], [-6.294, -6.231, 1.888], [0.0, 0.0, 1.888], [-1.259, -2.67, 1.888], [-2.518, 0.0, 1.888], [-3.777, -2.67, 1.888], [-1.259, -1.78, 3.147], [-2.518, -4.451, 3.147], [-3.777, -1.78, 3.147], [-5.036, -4.451, 3.147], [-6.294, -5.341, 3.147], [-5.036, -0.89, 3.147], [-3.777, -5.341, 3.147], [-2.518, -0.89, 3.147], [-5.036, -7.123, 4.407], [-5.036, -3.562, 4.407], [-3.777, -2.67, 4.406], [-3.778, -6.231, 4.406], [-6.295, -6.23, 4.407], [-2.517, -3.562, 4.407], [-2.518, -7.122, 4.407], [-1.26, -2.67, 4.407], [-2.519, -0.895, 5.67], [-3.778, -1.779, 5.669], [-6.294, -5.338, 5.669], [-3.777, -5.338, 5.67], [-1.259, -1.777, 5.669], [-2.518, -4.455, 5.67], [-5.036, -0.893, 5.67], [-5.036, -4.454, 5.669], [-5.036, -7.101, 6.899], [-6.296, -6.248, 6.902], [-1.26, -2.69, 6.9], [-3.776, -6.25, 6.901], [-3.777, -2.689, 6.901], [-2.518, -3.542, 6.9], [-2.518, -7.102, 6.9], [-5.036, -3.542, 6.9], [-2.514, -0.577, 7.816], [-3.774, -2.1, 7.82], [-1.265, -2.094, 7.819], [-6.294, -5.654, 7.819], [-3.782, -5.659, 7.821], [-2.514, -4.133, 7.82], [-5.039, -0.568, 7.821], [-5.039, -4.136, 7.818], [-0.59, -0.147, 11.01], [-3.095, -2.519, 11.01], [-5.617, -4.894, 11.009], [-5.667, -2.522, 11.066], [-3.138, -0.148, 11.066], [-3.145, -4.896, 11.067], [-0.611, -0.148, 13.308], [-5.647, -4.895, 13.308], [-3.13, -2.521, 13.308], [-3.133, -0.149, 13.274], [-5.651, -2.523, 13.275], [-3.133, -4.896, 13.274], [-3.132, -0.147, 15.618], [-3.133, -4.895, 15.619], [-5.65, -2.521, 15.618], [-5.644, -4.896, 15.611], [-3.126, -2.522, 15.611], [-0.608, -0.148, 15.611], [-0.614, -0.148, 17.938], [-5.649, -4.895, 17.937], [-3.132, -2.522, 17.937], [-3.127, -4.897, 17.945], [-5.644, -2.523, 17.945], [-3.126, -0.149, 17.945]]}}], "notes_on_the_results": {"notes": ["at hole barriers under 0.59 eV the Fermi level is inside r²SCAN's own valence band, whose holes may hold the barrier up"]}, "run_times": ["structure search with the learned potential PET-MAD, 3 runs (158 to 252 atoms): 1,216 to 1,311 s each on 16 vCPUs (AMD EPYC).", "r²SCAN relaxation in our DFT code, 2 runs (164 to 252 atoms): 148 to 304 s each on 16 vCPUs (AMD EPYC).", "r²SCAN single point in our DFT code, 2 runs (164 to 252 atoms): 242 to 958 s each on 16 vCPUs (AMD EPYC, Intel Xeon)."]}